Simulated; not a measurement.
{"formula": "Ga2SbAs", "space_group": "P-4m2", "property": "point defect", "of": {"defect": "Sb vacancy"}, "method": {"name": "HSE06 supercell at one k-point, with the atoms held where r²SCAN+rVV10 left them after a search in PBEsol, and corrected for its size", "program": "VASP 6.6.1, with our DFT code for the band gap and the permittivities, our DFT code for the step to the valence-band top, and pydefect 0.10.1 for the correction", "known_error": "Seven anion vacancies' levels were 0.5 eV from measured ones on average. Any check of this hybrid's levels against measurement, here or in the notes, used r²SCAN's step from the supercell's highest filled level to the valence-band top. None was repeated with the hybrid's own step, which is used here. That step is calculated in our DFT code, and is taken to be the same in VASP."}, "notes": ["Charges from +3 to −3 were calculated, in a supercell of 48 atoms whose images lie 11.0 Å apart. There, at one mean-value k-point, away from Γ, VASP relaxed 19 defect structures with PBEsol, and then, with r²SCAN+rVV10, the best at each charge that the defect held. A relaxation stops, often at its first step in the second functional, once it is predicted to gain under 4 meV more in the first or 8 meV in the second, and that gain is counted. One that runs out of steps may have up to 50 meV left. The size correction (after Kumagai and Oba) uses a static permittivity of 15.9. Across a direct gap of only 0.32 eV that permittivity may be too large, and so the correction too small.", "The remaining notes are on the crystal's structure and ground state.", "The ground state's two gaps alone don't show whether spin–orbit coupling has inverted the bands.", "With spin–orbit coupling a gap in r²SCAN+rVV10 is usually too narrow, unless the bands are inverted, so it needn't be nearer the real one than the gap without."], "caution": "The crystal's structure or ground state is in some doubt; see the notes after the results.", "values": {"host_band_gap_eV": 0.66, "stable_charges": [1, -1], "transition_levels": [{"charges": "+1/-1", "above_valence_band_eV": 0.2, "below_conduction_band_eV": 0.46}]}, "structure": {"cell": {"a": 4.157, "c": 5.88}, "sites": [["Ga", "2g", 0, 0.5, 0.2672], ["Sb", "1a", 0, 0, 0], ["As", "1c", 0.5, 0.5, 0.5]], "relaxed_in": "r²SCAN+rVV10", "starting_structure": "an ordered model of a disordered alloy, made by putting other elements into a structure from the Materials Project or the Crystallography Open Database and relaxing it with the learned potential PET-OMat"}, "ground_state": {"method": "r²SCAN+rVV10", "program": "our DFT code", "energy_above_hull_meV_per_atom": 35, "magnetic_order": "none"}, "notes_on_the_results": {"notes": ["VASP then ran HSE06 on three of the defect's structures and on the perfect cell, with the atoms held. Those are the states that were stable in r²SCAN or might become so, and the hybrid hasn't tested any other charge. The valence-band top is the perfect cell's highest level, moved by HSE06's own step from its k-point to the true top, and the gap of 0.7 eV is HSE06's by our DFT code. These values leave out spin–orbit coupling, which narrows the ground state's gap by 0.18 eV. The step from the perfect cell's highest filled level to the valence-band top is 0.56 eV, by two HSE06 runs in our DFT code on r²SCAN+rVV10's structures: the perfect supercell at its one k-point, and the crystal's own cell on a k-mesh. Having only one k-point shifts that level, usually downwards through the exact exchange, and counting the step from it cancels that error.", "As the Fermi level rises through the gap, the defect's charge goes from +1 to −1. (+1/−1) lies 0.20 eV above the valence-band top and 0.46 eV below the conduction-band bottom. It takes more than one electron at once (negative U), and there the charge 0 lies 0.18 eV higher by a hydrogen-like estimate.", "Counting from the valence-band top, the study from r²SCAN+rVV10's energies, in the same gap, has (+1/−1) at 0.03 eV.", "At a charge of +1, its 4 nearest Ga (at first 2.61 Å away) move by up to 0.4 Å outwards and 0.5 Å inwards. At a charge of −1, its 4 nearest Ga (at first 2.61 Å away) move about 0.45 Å inwards.", "The remaining notes are on the crystal's structure and ground state.", "In r²SCAN+rVV10, a gap as narrow as this crystal's is often half the real one, or less."]}, "run_times": {"this_property": ["Our DFT code, r²SCAN single point, 2 runs (4 atoms): 5 s (96 k-points) and 7 s (392 k-points) on 4 vCPUs (AMD EPYC).", "Our DFT code, r²SCAN single point with band energies, 4 runs (4 atoms): from 7 s (216 k-points, bands at 13 k-points) to 9 s (216 k-points, bands at 138 k-points) on 4 vCPUs (AMD EPYC), summing to 30 s.", "Our DFT code, HSE06 single point with band energies (4 atoms, 245 k-points, bands at 3 k-points): 44 s on 16 vCPUs (AMD EPYC).", "Our DFT code, r²SCAN DFPT Γ-point phonons, permittivity and Born charges with their ground state (4 atoms, 392 k-points, 4,400-point k-mesh for the density and further k-points of its own for the field's response): 47 s on 16 vCPUs (AMD EPYC).", "pydefect, finite-size charge corrections, 24 runs: 2 to 3 s each on 4 vCPUs, summing to 53 s.", "Our DFT code, HSE06 single point of the perfect supercell for the step to the valence-band top (48 atoms, 1 k-point): 13 s on 16 vCPUs (Intel Xeon).", "Our DFT code, HSE06 single point with band edges for the step to the valence-band top (4 atoms, 180 k-points): 7 s on 16 vCPUs (Intel Xeon).", "Its runs, timed or not, include those on the perfect crystal, and the semilocal search for the defect's structures."]}}